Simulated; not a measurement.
{"formula": "K2Se2O7", "space_group": "C2/c", "property": "effective masses", "method": {"name": "r²SCAN without spin–orbit coupling or phonons, as the bare bands' conductivity masses, averaged over each edge's carriers at 300 K", "program": "The DFT code and BoltzTraP2 26.3.1", "known_error": "We have no test on bands as narrow as its holes', whose masses depend strongly on the functional, and whose real carriers often hop as small polarons, while in our tests the electrons' masses of 12 semiconductors were 8% off HSE06's."}, "notes": ["A carrier's mass is the harmonic mean over directions.", "The distance to the next band is the least at one k-point, among the states within 0.1 eV of the edge.", "A density-of-states mass gives the effective density of states at 300 K, and can lie under the conductivity mass where a band isn't parabolic.", "Values are capped at 50 mₑ. A heavier mass is only rough, and the interpolation's noise can make it far too light.", "Coordinates of k are in the reciprocal axes of the conventional cell.", "The remaining notes are on the crystal's structure and ground state.", "The gap in r²SCAN is typically 20 to 30% too narrow, by our tests."], "caution": "The crystal's structure or ground state is in some doubt; see the notes after the results.", "structure": {"cell": {"a": 12.833, "b": 7.536, "c": 7.499, "beta": 93.84}, "sites": [["K", "8f", 0.1454, 0.1469, 0.3668], ["Se", "8f", 0.1064, 0.321, 0.8717], ["O", "4e", 0, 0.5655, 0.25], ["O", "8f", 0.0557, 0.1988, 0.0216], ["O", "8f", 0.1632, 0.2001, 0.7279], ["O", "8f", 0.174, 0.4889, 0.9462]], "relaxed_in": "r²SCAN", "starting_structure": "a calculated one from the Materials Project"}, "values": {"electron_mass_mₑ": 0.78, "electron_masses_by_direction_mₑ": {"at 5° from [101]": 0.64, "at 23° from c": 0.87, "along b": 0.88}, "electron_density_of_states_mass_mₑ": 0.76, "effective_density_of_conduction_states_at_300_K_per_cm3": 1.7e+19, "conduction_bottom_at": "Γ", "distance_to_the_next_conduction_band_eV": 0.67, "hole_mass_mₑ": 22, "hole_masses_by_direction_mₑ": {"along b": 13, "along c": 18, "normal to the bc plane": "over 50"}, "hole_density_of_states_mass_mₑ": 19, "effective_density_of_valence_states_at_300_K_per_cm3": 2e+21, "valence_top_at": "zone-boundary point k = (0.5, 0.5, 0)", "distance_to_the_next_valence_band_eV": 0.0}, "ground_state": {"method": "r²SCAN", "program": "dft", "energy_above_hull_meV_per_atom": 0, "magnetic_order": "none"}, "notes_on_the_results": {"notes": ["Holes, whose edge lies at the zone-boundary point k = (0.5, 0.5, 0): 13.3 mₑ along b, 18.1 along c and 120 normal to the bc plane, with a harmonic mean of 21.6. Their density-of-states mass, with all bands and valleys, is 18.7 mₑ. At the edge's own wavevector, the next band lies 0.07 eV lower. Among the states within 0.1 eV of the edge, that vertical distance falls to zero.", "The remaining notes are on the crystal's structure and ground state.", "Learned potentials relaxed some other structures of this formula and put them higher, and DFT didn't calculate them, so one may still be lower."]}, "run_times": {"this_property": ["r²SCAN single point with band energies, 5 runs (22 atoms, 3×3×3 k-mesh): from 9 s (bands at 53 k-points) to 24 s (bands at 320 k-points) on 16 vCPUs (AMD EPYC), summing to 90 s.", "r²SCAN single point with band energies (22 atoms, 3×3×3 k-mesh, bands at 1 k-point): 10 s on 4 vCPUs (AMD EPYC).", "BoltzTraP2, band interpolation and Boltzmann transport (22 atoms, 8 bands, 387 irreducible k-points): 5 s on 4 vCPUs (AMD EPYC).", "Together these used 25 vCPU-minutes."]}}